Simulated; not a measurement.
{"formula": "C6H12O", "space_group": "Pc", "property": "band gap under pressure", "method": {"name": "r²SCAN+rVV10, from cells of slightly less and more volume with the shape and atoms relaxed, at 0 K", "program": "dft", "known_error": "In our tests of r²SCAN on nine mostly stiff crystals without moments, the gap's dE/d ln V was on average 1.0 eV from the measured one and its dE/dP 7 meV per GPa, though a soft crystal's error per GPa can be many times that."}, "notes": ["Its molecules, chains or layers are only weakly bound to one another, so the modulus, and any slope per GPa, is rough.", "The remaining notes are on the crystal's structure and ground state.", "In a crystal of molecules, the gap in r²SCAN+rVV10 was typically 35 to 45% narrower than by G₀W₀ in our tests."], "values": {"gap_slope_with_pressure_meV_per_GPa": 238, "gap_slope_with_log_volume_eV": -2.65, "least_direct_gap_slope_with_log_volume_eV": -2.73, "hydrostatic_bulk_modulus_GPa": 11.1}, "structure": {"cell": {"a": 11.876, "b": 6.284, "c": 7.939, "beta": 107.72}, "sites": [["C", "2a", 0, 0.0188, 0], ["C", "2a", 0.0486, 0.4032, 0.0826], ["C", "2a", 0.0838, 0.2037, 0.001], ["C", "2a", 0.3012, 0.2051, 0.4734], ["C", "2a", 0.3368, 0.4035, 0.391], ["C", "2a", 0.383, 0.0181, 0.4716], ["C", "2a", 0.4665, 0.4591, 0.4797], ["C", "2a", 0.5128, 0.075, 0.5584], ["C", "2a", 0.5465, 0.2715, 0.4729], ["C", "2a", 0.8379, 0.2757, 0.9951], ["C", "2a", 0.8711, 0.0789, 0.9103], ["C", "2a", 0.9197, 0.4614, 0.9912], ["H", "2a", 0.0109, 0.0291, 0.6369], ["H", "2a", 0.0234, 0.1203, 0.4348], ["H", "2a", 0.0611, 0.375, 0.2237], ["H", "2a", 0.0822, 0.2397, 0.8649], ["H", "2a", 0.1065, 0.4635, 0.5761], ["H", "2a", 0.1746, 0.1581, 0.0729], ["H", "2a", 0.2097, 0.1619, 0.4035], ["H", "2a", 0.28, 0.462, 0.8989], ["H", "2a", 0.3047, 0.2413, 0.6102], ["H", "2a", 0.3228, 0.3753, 0.2495], ["H", "2a", 0.3594, 0.1205, 0.0372], ["H", "2a", 0.3702, 0.0295, 0.8341], ["H", "2a", 0.4804, 0.4998, 0.6191], ["H", "2a", 0.4925, 0.4016, 0.9176], ["H", "2a", 0.5289, 0.1088, 0.6994], ["H", "2a", 0.5377, 0.2357, 0.3341], ["H", "2a", 0.571, 0.0568, 0.0493], ["H", "2a", 0.6845, 0.3307, 0.6824], ["H", "2a", 0.6981, 0.4574, 0.96], ["H", "2a", 0.8116, 0.0517, 0.4172], ["H", "2a", 0.8453, 0.2389, 0.1338], ["H", "2a", 0.8571, 0.113, 0.7698], ["H", "2a", 0.8936, 0.3987, 0.5525], ["H", "2a", 0.9074, 0.5021, 0.8523], ["O", "2a", 0.6683, 0.3235, 0.5524], ["O", "2a", 0.7176, 0.327, 0.9039]], "relaxed_in": "r²SCAN+rVV10", "starting_structure": "a measured one, of the deuterated compound, from the Crystallography Open Database"}, "ground_state": {"method": "r²SCAN+rVV10", "program": "dft", "energy_above_hull_meV_per_atom": 66, "band_gap_eV": 5.95, "magnetic_order": "none"}, "notes_on_the_results": {"notes": ["With 2% less and more volume (steps of 0.02 in ln V), and the shape and atoms relaxed, the pressure changes by +0.24 and −0.20 GPa, which is a bulk modulus of 11.1 GPa. Each 1% of volume changes a by 0.25%, b by 0.33% and c by 0.46%, and the angles too.", "The r²SCAN+rVV10 gap changes by +53 meV when squeezed and by −53 meV when stretched, so dE/d ln V is −2.65 eV and dE/dP is 238.1 meV per GPa.", "The least direct gap changes by +55 meV when squeezed and by −54 meV when stretched, so its dE/d ln V is −2.73 eV and its dE/dP is 244.6 meV per GPa."]}, "run_times": {"this_property": ["r²SCAN+rVV10 relaxation in a fixed cell, 7 runs (76 atoms, 72 k-points): from 41 s (2 steps) to 2.4 min (6 steps) on 16 vCPUs (Intel Xeon), summing to 9.8 min.", "r²SCAN+rVV10 single point with band energies, 3 runs (76 atoms, 18 k-points): from 18 s to 40 s (both of those: bands at 35 k-points) on 16 vCPUs (Intel Xeon), summing to 89 s.", "Together these used 3.0 vCPU-hours."]}}